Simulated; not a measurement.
{"material": "monolayer SnO on Mo(111)", "family": "contacts to monolayer semiconductors", "design": {"channel": "SnO", "contact": "Mo", "face": "(111)"}, "system": "monolayer SnO on Mo(111)", "channel": "SnO", "contact": "Mo", "contact_structure": "bcc", "contact_face": "(111)", "method": "One unstrained sheet on a slab of the contact, relaxed in r²SCAN+rVV10 by our DFT code, with 0.1 eV of Gaussian smearing, from a structure that the learned potential PET-MAD had chosen and relaxed. The free sheet's HSE06 band edges, with spin–orbit shifts from r²SCAN in VASP, are placed by the electrostatic potential at the sheet's innermost atoms. The values are the cells' weighted mean.", "check_against_measurements": {"summary": "Against published spectra of 18 monolayers on clean conductors (such as those of Bruix et al.), hole barriers were 0.20 eV off (root mean square, and 0.64 at worst), and the change from one channel to another 0.13 eV off, while three monolayer transistors' electron barriers (Xing et al. and Liu et al.) were 0.16 to 0.63 eV under the calculated ones. The change from one contact to another is much less sure: in those spectra it was 0.23 eV off, no better than predicting no change (0.20), and in devices, mostly of thicker flakes that were calculated as one sheet, it was 0.34 eV off against 0.42, a gain that rests on one laboratory's series, with only 5 of 14 large calculated changes measured at half their size or more. One more measured contact gave no result, as its relaxation didn't settle. A later comparison, with one spectrum each of MoSSe, WSSe, PtTe₂, phosphorene, arsenene and PbI₂ (such as that of Sakano et al.), was worse: their hole barriers were 0.38 eV off (0.73 for phosphorene), and a change of channel 0.41 eV, against 0.73 for predicting none. Beyond those, only the dichalcogenides of Mo and W, PtSe₂, InSe and GaSe were compared. The other properties, the metallic compounds and most of the other contacts weren't.", "properties": {"electron barrier": {"bar": "missed, with an error of 0.23 eV in a change of contact in spectra, against 0.20 for predicting no change, though it met the bar in devices and, over all the spectra, for a change of channel", "least_change_taken_as_resolved": "0.45 eV"}, "hole barrier": {"bar": "missed, with an error of 0.23 eV in a change of contact in spectra, against 0.20 for predicting no change, though it met the bar in devices and, over all the spectra, for a change of channel", "least_change_taken_as_resolved": "0.45 eV"}}, "failed": {"a barrier's change between two contacts, against spectra": "an error in a change of 0.23 eV, against a bar of 0.40 and 0.20 for predicting no change, though it beat that against devices"}}, "limits": "This is an ideal, clean and static contact to an undoped sheet, unlike a metal that is evaporated straight onto one. The free sheet's edges are moved rigidly, which leaves out the contact's screening of the gap and the mixing of their states. Barriers read from transistors can be far lower. Only pure Fe, Co and Ni have spin, and no charge density wave is looked for, though a contact's free top layer can relax into one. The sheet can shift one thin slab's work function by up to about 0.3 eV.", "caution": "Some of these results are doubtful; see the notes after them.", "definitions": "The electron barrier is the sheet's conduction edge less the Fermi level, and the hole barrier the Fermi level less its valence edge. The spacing is between the two facing planes of atoms. The work of separation parts the two without letting either relax.", "free_sheet": {"structure": "litharge type", "lattice_A": [3.755, 3.755], "ionisation_energy_eV": 6.131, "electron_affinity_eV": 2.143}, "values": {"electron_barrier_eV": 1.764, "hole_barrier_eV": 2.224, "work_function_of_slab_underside_eV": 4.033, "vacuum_level_change_on_adding_sheet_eV": -0.052, "rigid_work_of_separation_J_per_m2": 1.607, "spacing_between_outer_planes_A": 2.154}, "cells": [{"contact_thickness": "9 planes", "contact_strains": [0.0135, -0.0248], "area_A2": 84.59, "weight": 0.5, "values": {"electron_barrier_eV": 1.764, "hole_barrier_eV": 2.224, "work_function_of_slab_underside_eV": 3.978, "vacuum_level_change_on_adding_sheet_eV": -0.0, "rigid_work_of_separation_J_per_m2": 1.6, "spacing_between_outer_planes_A": 2.155}, "largest_force_eV_per_A": 0.029, "structure_from_learned_potential": {"cell_A": [[-7.51, 0.0, 0.0], [-3.755, -11.265, 0.0], [0.0, 0.0, 25.315]], "symbols": ["Sn", "Sn", "O", "O", "Sn", "Sn", "O", "O", "Sn", "Sn", "O", "O", "Sn", "Sn", "O", "O", "Sn", "Sn", "O", "O", "Sn", "Sn", "O", "O", "Mo", "Mo", "Mo", "Mo", "Mo", "Mo", "Mo", "Mo", "Mo", "Mo", "Mo", "Mo", "Mo", "Mo", "Mo", "Mo", "Mo", "Mo", "Mo", "Mo", "Mo", "Mo", "Mo", "Mo", "Mo", "Mo", "Mo", "Mo", "Mo", "Mo", "Mo", "Mo", "Mo", "Mo", "Mo", "Mo", "Mo", "Mo", "Mo", "Mo", "Mo", "Mo", "Mo", "Mo", "Mo"], "positions_A": [[-7.19, -7.673, 18.308], [-5.372, -5.686, 15.942], [-7.21, -5.797, 17.122], [-5.333, -7.62, 17.08], [-7.245, -3.926, 18.301], [-5.394, -2.006, 15.96], [-7.231, -2.029, 17.088], [-5.348, -3.879, 17.201], [-3.476, -7.612, 18.299], [-1.596, -5.854, 15.941], [-3.45, -5.75, 17.106], [-1.587, -7.668, 17.18], [-3.428, -3.889, 18.311], [-1.598, -2.037, 15.95], [-3.399, -2.015, 17.18], [-1.57, -3.925, 17.05], [-3.436, -0.14, 18.315], [-1.586, 1.775, 15.943], [-3.424, 1.724, 17.143], [-1.563, -0.132, 17.043], [0.269, -0.134, 18.295], [2.13, 1.7, 15.962], [0.29, 1.76, 17.108], [2.158, -0.146, 17.186], [-7.482, -4.484, 13.869], [-3.765, -2.262, 13.835], [0.044, 0.002, 13.881], [-7.518, -9.0, 13.838], [-3.737, -6.784, 13.857], [-1.208, -2.243, 13.168], [-5.014, 0.001, 13.168], [-4.971, -9.016, 13.17], [-8.74, -6.755, 13.184], [-4.998, -4.506, 13.189], [-6.258, -11.265, 12.268], [-10.013, -9.012, 12.268], [-6.258, -6.759, 12.268], [-2.503, -4.506, 12.268], [-6.258, -2.253, 12.268], [-7.51, -9.012, 11.338], [-3.755, -6.759, 11.338], [-7.51, -4.506, 11.338], [-3.755, -2.253, 11.338], [0.0, 0.0, 11.338], [-8.761, -6.759, 10.416], [-5.006, -4.506, 10.416], [-1.252, -2.253, 10.416], [-5.006, 0.0, 10.416], [-5.006, -9.012, 10.416], [-2.503, -4.506, 9.498], [-6.258, -2.253, 9.498], [-2.503, 0.0, 9.498], [-10.013, -9.012, 9.498], [-6.258, -6.759, 9.498], [-3.755, -2.253, 8.467], [0.0, 0.0, 8.467], [-7.51, -9.012, 8.467], [-3.755, -6.759, 8.467], [-7.51, -4.506, 8.467], [-5.006, 0.0, 7.718], [-5.006, -9.012, 7.718], [-8.761, -6.759, 7.718], [-5.006, -4.506, 7.718], [-1.252, -2.253, 7.718], [-10.013, -9.012, 7.0], [-6.258, -6.759, 7.0], [-2.503, -4.506, 7.0], [-6.258, -2.253, 7.0], [-2.503, 0.0, 7.0]]}, "structure_after_dft": {"cell_A": [[-7.51, 0.0, 0.0], [-3.755, -11.265, 0.0], [0.0, 0.0, 25.315]], "symbols": ["Sn", "Sn", "O", "O", "Sn", "Sn", "O", "O", "Sn", "Sn", "O", "O", "Sn", "Sn", "O", "O", "Sn", "Sn", "O", "O", "Sn", "Sn", "O", "O", "Mo", "Mo", "Mo", "Mo", "Mo", "Mo", "Mo", "Mo", "Mo", "Mo", "Mo", "Mo", "Mo", "Mo", "Mo", "Mo", "Mo", "Mo", "Mo", "Mo", "Mo", "Mo", "Mo", "Mo", "Mo", "Mo", "Mo", "Mo", "Mo", "Mo", "Mo", "Mo", "Mo", "Mo", "Mo", "Mo", "Mo", "Mo", "Mo", "Mo", "Mo", "Mo", "Mo", "Mo", "Mo"], "positions_A": [[-7.08, -7.651, 18.384], [-5.226, -5.708, 15.984], [-7.076, -5.806, 17.136], [-5.23, -7.658, 17.182], [-7.146, -3.926, 18.284], [-5.245, -2.02, 16.018], [-7.133, -2.037, 17.039], [-5.216, -3.899, 17.242], [-3.357, -7.667, 18.346], [-1.502, -5.9, 15.971], [-3.314, -5.781, 17.228], [-1.467, -7.671, 17.232], [-3.296, -3.922, 18.378], [-1.556, -2.084, 15.925], [-3.254, -2.032, 17.289], [-1.477, -3.952, 17.05], [-3.281, -0.156, 18.37], [-1.545, 1.834, 15.953], [-3.297, 1.72, 17.284], [-1.475, -0.13, 16.94], [0.326, -0.149, 18.237], [2.283, 1.68, 16.02], [0.406, 1.729, 17.056], [2.291, -0.166, 17.252], [-7.48, -4.503, 13.823], [-3.733, -2.258, 13.809], [0.048, -0.005, 13.829], [-7.494, -9.008, 13.82], [-3.752, -6.773, 13.834], [-1.209, -2.245, 13.155], [-5.017, -0.003, 13.165], [-4.973, -9.026, 13.182], [-8.756, -6.762, 13.214], [-5.008, -4.493, 13.187], [-6.258, -11.265, 12.25], [-10.013, -9.012, 12.25], [-6.258, -6.759, 12.25], [-2.503, -4.506, 12.25], [-6.258, -2.253, 12.25], [-7.51, -9.012, 11.329], [-3.755, -6.759, 11.329], [-7.51, -4.506, 11.329], [-3.755, -2.253, 11.329], [0.0, 0.0, 11.329], [-8.761, -6.759, 10.363], [-5.006, -4.506, 10.363], [-1.252, -2.253, 10.363], [-5.006, 0.0, 10.363], [-5.006, -9.012, 10.363], [-2.503, -4.506, 9.461], [-6.258, -2.253, 9.461], [-2.503, 0.0, 9.461], [-10.013, -9.012, 9.461], [-6.258, -6.759, 9.461], [-3.755, -2.253, 8.459], [0.0, 0.0, 8.459], [-7.51, -9.012, 8.459], [-3.755, -6.759, 8.459], [-7.51, -4.506, 8.459], [-5.006, 0.0, 7.723], [-5.006, -9.012, 7.723], [-8.761, -6.759, 7.723], [-5.006, -4.506, 7.723], [-1.252, -2.253, 7.723], [-10.013, -9.012, 6.983], [-6.258, -6.759, 6.983], [-2.503, -4.506, 6.983], [-6.258, -2.253, 6.983], [-2.503, 0.0, 6.983]]}}, {"contact_thickness": "10 planes", "contact_strains": [0.0135, -0.0248], "area_A2": 84.59, "weight": 0.5, "values": {"electron_barrier_eV": 1.764, "hole_barrier_eV": 2.225, "work_function_of_slab_underside_eV": 4.088, "vacuum_level_change_on_adding_sheet_eV": -0.103, "rigid_work_of_separation_J_per_m2": 1.614, "spacing_between_outer_planes_A": 2.152}, "largest_force_eV_per_A": 0.031, "structure_from_learned_potential": {"cell_A": [[-7.51, 0.0, 0.0], [-3.755, -11.265, 0.0], [0.0, 0.0, 26.224]], "symbols": ["Sn", "Sn", "O", "O", "Sn", "Sn", "O", "O", "Sn", "Sn", "O", "O", "Sn", "Sn", "O", "O", "Sn", "Sn", "O", "O", "Sn", "Sn", "O", "O", "Mo", "Mo", "Mo", "Mo", "Mo", "Mo", "Mo", "Mo", "Mo", "Mo", "Mo", "Mo", "Mo", "Mo", "Mo", "Mo", "Mo", "Mo", "Mo", "Mo", "Mo", "Mo", "Mo", "Mo", "Mo", "Mo", "Mo", "Mo", "Mo", "Mo", "Mo", "Mo", "Mo", "Mo", "Mo", "Mo", "Mo", "Mo", "Mo", "Mo", "Mo", "Mo", "Mo", "Mo", "Mo", "Mo", "Mo", "Mo", "Mo", "Mo"], "positions_A": [[-10.974, -12.242, 19.198], [-9.115, -10.465, 16.832], [-10.943, -10.374, 18.036], [-9.086, -12.284, 18.057], [-10.933, -8.503, 19.218], [-9.12, -6.64, 16.847], [-10.903, -6.628, 18.101], [-9.081, -8.529, 17.938], [-7.192, -12.27, 19.207], [-5.359, -10.304, 16.838], [-7.204, -10.398, 17.996], [-5.33, -12.232, 17.996], [-7.237, -8.525, 19.179], [-5.383, -6.619, 16.847], [-7.222, -6.633, 17.962], [-5.332, -8.494, 18.079], [-7.232, -4.742, 19.175], [-5.357, -2.921, 16.856], [-7.209, -2.86, 17.984], [-5.333, -4.755, 18.071], [-3.426, -4.755, 19.224], [-1.603, -2.825, 16.835], [-3.42, -2.882, 18.064], [-1.568, -4.742, 17.94], [-7.474, -4.508, 14.764], [-3.745, -2.238, 14.736], [0.022, -0.022, 14.746], [-7.482, -8.997, 14.76], [-3.752, -6.766, 14.724], [-1.214, -2.252, 14.053], [-4.978, 0.003, 14.062], [-5.004, -9.014, 14.07], [-8.714, -6.756, 14.05], [-5.015, -4.503, 14.058], [-6.258, -11.265, 13.175], [-10.013, -9.012, 13.175], [-6.258, -6.759, 13.175], [-2.503, -4.506, 13.175], [-6.258, -2.253, 13.175], [-7.51, -9.012, 12.263], [-3.755, -6.759, 12.263], [-7.51, -4.506, 12.263], [-3.755, -2.253, 12.263], [0.0, 0.0, 12.263], [-8.761, -6.759, 11.31], [-5.006, -4.506, 11.31], [-1.252, -2.253, 11.31], [-5.006, 0.0, 11.31], [-5.006, -9.012, 11.31], [-2.503, -4.506, 10.405], [-6.258, -2.253, 10.405], [-2.503, 0.0, 10.405], [-10.013, -9.012, 10.405], [-6.258, -6.759, 10.405], [-3.755, -2.253, 9.468], [0.0, 0.0, 9.468], [-7.51, -9.012, 9.468], [-3.755, -6.759, 9.468], [-7.51, -4.506, 9.468], [-5.006, 0.0, 8.456], [-5.006, -9.012, 8.456], [-8.761, -6.759, 8.456], [-5.006, -4.506, 8.456], [-1.252, -2.253, 8.456], [-10.013, -9.012, 7.714], [-6.258, -6.759, 7.714], [-2.503, -4.506, 7.714], [-6.258, -2.253, 7.714], [-2.503, 0.0, 7.714], [-3.755, -6.759, 7.0], [-7.51, -4.506, 7.0], [-3.755, -2.253, 7.0], [0.0, 0.0, 7.0], [-7.51, -9.012, 7.0]]}, "structure_after_dft": {"cell_A": [[-7.51, 0.0, 0.0], [-3.755, -11.265, 0.0], [0.0, 0.0, 26.224]], "symbols": ["Sn", "Sn", "O", "O", "Sn", "Sn", "O", "O", "Sn", "Sn", "O", "O", "Sn", "Sn", "O", "O", "Sn", "Sn", "O", "O", "Sn", "Sn", "O", "O", "Mo", "Mo", "Mo", "Mo", "Mo", "Mo", "Mo", "Mo", "Mo", "Mo", "Mo", "Mo", "Mo", "Mo", "Mo", "Mo", "Mo", "Mo", "Mo", "Mo", "Mo", "Mo", "Mo", "Mo", "Mo", "Mo", "Mo", "Mo", "Mo", "Mo", "Mo", "Mo", "Mo", "Mo", "Mo", "Mo", "Mo", "Mo", "Mo", "Mo", "Mo", "Mo", "Mo", "Mo", "Mo", "Mo", "Mo", "Mo", "Mo", "Mo"], "positions_A": [[-10.918, -12.267, 19.222], [-9.074, -10.494, 16.856], [-10.887, -10.383, 18.102], [-9.039, -12.281, 18.086], [-10.869, -8.513, 19.242], [-9.101, -6.654, 16.829], [-10.811, -6.636, 18.152], [-9.037, -8.563, 17.905], [-7.144, -12.272, 19.233], [-5.291, -10.312, 16.869], [-7.144, -10.412, 17.997], [-5.282, -12.252, 18.039], [-7.203, -8.533, 19.16], [-5.339, -6.621, 16.849], [-7.189, -6.642, 17.937], [-5.279, -8.501, 18.121], [-7.212, -4.751, 19.149], [-5.302, -2.951, 16.866], [-7.153, -2.87, 17.97], [-5.277, -4.773, 18.126], [-3.353, -4.761, 19.244], [-1.571, -2.8, 16.848], [-3.359, -2.889, 18.125], [-1.524, -4.728, 17.882], [-7.469, -4.509, 14.696], [-3.733, -2.237, 14.708], [0.011, -0.012, 14.709], [-7.477, -9.011, 14.695], [-3.727, -6.768, 14.693], [-1.222, -2.253, 14.091], [-4.987, 0.001, 14.11], [-4.992, -9.006, 14.11], [-8.724, -6.759, 14.061], [-4.995, -4.507, 14.105], [-6.258, -11.265, 13.175], [-10.013, -9.012, 13.175], [-6.258, -6.759, 13.175], [-2.503, -4.506, 13.175], [-6.258, -2.253, 13.175], [-7.51, -9.012, 12.224], [-3.755, -6.759, 12.224], [-7.51, -4.506, 12.224], [-3.755, -2.253, 12.224], [0.0, 0.0, 12.224], [-8.761, -6.759, 11.328], [-5.006, -4.506, 11.328], [-1.252, -2.253, 11.328], [-5.006, 0.0, 11.328], [-5.006, -9.012, 11.328], [-2.503, -4.506, 10.345], [-6.258, -2.253, 10.345], [-2.503, 0.0, 10.345], [-10.013, -9.012, 10.345], [-6.258, -6.759, 10.345], [-3.755, -2.253, 9.475], [0.0, 0.0, 9.475], [-7.51, -9.012, 9.475], [-3.755, -6.759, 9.475], [-7.51, -4.506, 9.475], [-5.006, 0.0, 8.44], [-5.006, -9.012, 8.44], [-8.761, -6.759, 8.44], [-5.006, -4.506, 8.44], [-1.252, -2.253, 8.44], [-10.013, -9.012, 7.727], [-6.258, -6.759, 7.727], [-2.503, -4.506, 7.727], [-6.258, -2.253, 7.727], [-2.503, 0.0, 7.727], [-3.755, -6.759, 6.998], [-7.51, -4.506, 6.998], [-3.755, -2.253, 6.998], [0.0, 0.0, 6.998], [-7.51, -9.012, 6.998]]}}], "notes_on_the_results": {"notes": ["the sheet is chemically bound, by over 1 J/m², so mixed states may lie in its gap, and the barriers only say where the free sheet's edges would lie"]}, "run_times": ["starting structure from the learned potential PET-MAD, 2 runs (69 to 74 atoms): 43 to 62 s each on 16 vCPUs (AMD EPYC, Intel Xeon).", "r²SCAN+rVV10 relaxation in our DFT code, 2 runs (69 to 74 atoms): 538 to 664 s each on 16 vCPUs (AMD EPYC, Intel Xeon).", "r²SCAN+rVV10 single point in our DFT code, 2 runs (69 to 74 atoms): 86 to 90 s each on 60 vCPUs (AMD EPYC, Intel Xeon).", "r²SCAN+rVV10 single points on the whole and its two parts in our DFT code, 2 runs (69 to 74 atoms): 170 to 310 s each on 16 vCPUs (AMD EPYC)."]}